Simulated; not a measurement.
{"title": "A matched pair for the selective deposition of Mo: Mo(C₆H₆)₂, with no inhibitor, on Mo(110) and on Si₃N₄", "precursor": "Mo(C₆H₆)₂ [bis(benzene)molybdenum]", "co-reactant": "H₂ [hydrogen]", "series": ["Selective deposition: each precursor, with no inhibitor, on two surfaces. The first is bare Mo(110), and the second is amorphous Si₃N₄ with 4.3 NH₂ and 4.3 NH per nm²", "Selective deposition: Mo(C₆H₆)₂ [bis(benzene)molybdenum], with no inhibitor, on two surfaces. The first is bare Mo(110), and the second is each member in turn"], "method": "Plane-wave PAW DFT, on periodic slabs. Learned potentials quenched any glass and proposed the poses and paths, and r²SCAN+rVV10 refined the lowest, so it gives the structures, bond lengths and charges. The other functionals' energies are single points on those structures, with hybrids only where the slab has a gap. A lower pose or path may exist, and only a few sorts of first reaction were searched.", "known_errors": "Such calculations failed our test of whether they predict a measured selectivity. A kinetic rule, which we fixed beforehand, turned their energies into a call of growth on one surface, on the other, or with no selectivity. It was right for 22 of 50 published cases (44%), where always saying “no selectivity” is right for 25. Of the 25 selective cases it got 6 and had 3 backwards, and it called 9 of the other 25 selective. Where all the functionals agreed it was right for 19 of 38. On 24 further cases it got 11, as does that same guess. This tests the slabs, the energies and that rule together, and says nothing of any one energy's accuracy. The simpler comparisons of rates that are given here weren't tested themselves, and neither they nor the methods' agreement should be read as a forecast of whether or where a film grows. Each surface is one small, ideal patch, which is taken to stay as it is. A rate is that of the most reactive site that was found, however scarce, so a face with few such sites can seem as reactive as one with many. Steps, grain boundaries, dirt, later reactions, the precursor's decomposition in the gas and the growth of nuclei are left out, so a ratio of first steps' rates isn't a film's selectivity. This method's transition states missed our check against measurements: r²SCAN+rVV10 put 18 of 19, mostly of small molecules on silicon and metals, lower against the gas than experiments do, and was off by 0.38 eV on average (76% of their mean size, or 3.7 decades in a rate at 250 °C), and rev-vdW-DF2 by 0.30 eV (59%). A second check judged r²SCAN+rVV10's mean errors by pass marks that we fixed beforehand. Its measurements are mostly of small molecules, and its desorptions mostly of weakly bound ones, near 200 K. The 55 free-energy barriers to desorption from metals were 22% off, mostly too high, which passes, but is no better than guessing one value for all (rev-vdW-DF2 was 30% off, mostly too low, and misses). Without Au and Ag r²SCAN+rVV10's error is 32%, which would miss. The 31 on bare oxides and graphite were 18% off, which passes (rev-vdW-DF2 was 29% off, and misses). The 20 prefactors of desorption were 1.5 decades off, mostly too high, which only just passes, but is no better than guessing one value for all. The 16 free-energy barriers to a first reaction on metals were 26% off, mostly too low, which misses (rev-vdW-DF2 was 26% off, mostly too low, and misses). The 14 free-energy barriers to a layer's decomposition on metals were 51% off, mostly too high, which misses, and is no better than guessing one value for all (rev-vdW-DF2 was 50% off, and misses). The worst was four times too high, in a perfect layer that left its fragments no free site, and 3 more layers gave no value. The 10 chances that a precursor reacts at a collision were 4.2 decades off, too high in 8, which misses, and is no better than guessing one value for all (rev-vdW-DF2 was 4.0 decades off, too high in 8, and misses). About half of those references are our estimates from the dose that saturates a face, whereas the calculation is for its best site. The 12 chances that H₂ or CH₄ reacts at a collision with a metal were 1.6 decades off, too high in 12, which passes (rev-vdW-DF2 was 1.0 decades off, too high in 10, and passes). The 43 full layers' densities were 27% off, which misses. On metals the outcome was right for 42 of 43 molecules that react on heating, and 18 of 27 that leave whole, which misses. Another 5 of its slowest cases hadn't ended. No rate was checked for a precursor of Mo, Ru or Hf, on a native oxide, or for any precursor on a layer. The Si₃N₄ slab isn't in its lowest form. The values here count from the slab as it was prepared, unless they say otherwise.", "definitions": "Energies are electronic ones, in eV, with no zero-point term. A binding energy, a top and a reaction energy count from the surface and the molecule apart, and are negative where they lie lower. A reaction's top is its highest saddle, or what stands in for one, and its products may lie higher still. Its barrier is that top above the whole molecule's bound state, as it's given. No barrier was searched between that state and the gas or a path's start, so the desorption barrier is taken as the binding's size. A reaction's values are those of the site where its path was followed, and its product may lie lower at another. A table of the fastest reaction's rates takes each method's own fastest at each temperature. A star marks what is bound to the surface, and ·H a molecule or ligand that has taken up a hydrogen.", "rates": {"about": "Rates are by transition-state theory, from each named method's energies on r²SCAN+rVV10's structures, with a value for each temperature. The spread is the range of the methods' logarithms. rev-vdW-DF2 and optB88-vdW are close kin, so their agreement shows little. Gases are ideal, with their translation, rigid rotation, symmetry number and spin. Calculated vibrations are r²SCAN+rVV10's harmonic ones, of the whole molecule and of the surface's light atoms that it engages. A small imaginary one counts as real, and any under 50 cm⁻¹ is raised to that. Estimated vibrations come from a rule of ours, which turns a gas's rigid motions into soft vibrations and is fitted to calculated ones, so their prefactors are only typical ones. On 919 calculated states, most of them outside that fit, it misses the free energy's thermal part by 12% on average (about 13-fold in a rate at 280 °C), and by far more with bulky ligands, so it's shifted to match a like calculated state where there is one. Where H₂ meets a precursor's fragment, the estimate for a top or an added product is instead the median of the like calculated ones, which misses those by 7% on average. Every site is taken to cover 0.2 nm², to match the calculated one, to ignore its neighbours and to trap each molecule that strikes it while it's empty. Desorption follows from that by detailed balance. “At once” marks a constant over kT/h, about 10¹³ s⁻¹, where this theory fails and no spread is given. A reaction's rate is how fast an unreacted site is converted for good, if that were its only reaction. A product can fall back until its by-product leaves, or until a further step uses it up, which is assumed to take a second. Only the time that a site spends unreacted is counted, so a rate can exceed that step's. An H atom that splits off an arriving molecule on a metal is assumed not to return. The rate includes the wait for a molecule, so it can't exceed the collisions, and methods that all reach that limit may still differ on the barrier. Tunnelling, other conformers and a weakly bound molecule's free gliding are left out, so the spread isn't the whole error. These are single steps on an ideal face, and not rates of growth.", "celsius": [150, 250, 350], "pressures_Pa": {"precursor": 10, "co-reactant": 100}}, "surfaces": {"Mo(110)": {"is": "bare Mo(110)", "work_function_eV": {"r²SCAN+rVV10": 4.74}}, "Si₃N₄": {"is": "amorphous Si₃N₄ with 4.3 NH₂ and 4.3 NH per nm²", "note": "This is one patch of 1.2 nm² of one glass, whose sites differ from each other and from other patches'. Its top has tetrahedra that share an edge, which may be unusually reactive.", "slab's_band_edges_from_the_vacuum_eV": {"r²SCAN+rVV10": {"highest_filled": -4.53, "lowest_empty": -0.76}, "HSE06-D3(BJ)": {"highest_filled": -5.15, "lowest_empty": -0.75}}}}, "precursor_on_the_clean_surfaces": {"Mo(110)": {"cell": "1.12 nm², 64 atoms before the gas, 3×3 k-points and 510 eV", "doubts": ["Some of these results are doubtful; see the notes after them."], "whole_molecule": {"held_by": "3 bonds between its Mo and the face's Mo and 15 bonds between its C and the face's Mo", "shortest_distances_Å": {"its Mo to the face's Mo": 2.44, "its C to the face's Mo": 2.16}, "its_most_stretched_bond": "Mo–C, by 128%", "bader_charge_of_the_bound_molecule_e": -2.13, "binding_energy_eV": {"r²SCAN+rVV10": -4.48, "rev-vdW-DF2": -4.0, "optB88-vdW": -3.71, "spread": "0.77 eV (17%)"}, "vibrations": "calculated"}, "fastest_reaction_by_r²SCAN+rVV10_at_250_C": {"equation": "Mo(C₆H₆)₂ → C₁₂H₁₁Mo* + H*, by C–H scission", "doubts": ["Its top is the highest structure on the lowest way through all that DFT's search calculated, and may be no true saddle.", "Some of these results are doubtful; see the notes after them."], "sort": "scission of one of its C–H bonds", "lengths_at_its_top_Å": {"C–H, parting": 1.58}, "bader_charge_of_the_gas's_atoms_at_its_end_e": -2.71, "reaction_energy_eV": {"r²SCAN+rVV10": -4.9, "rev-vdW-DF2": -4.37, "optB88-vdW": -4.07, "spread": "0.83 eV (17%)"}, "vibrations": "calculated", "log10_prefactor_per_second_at_250_C": 13.2, "notes_on_the_results": {"doubts": ["An approximate top stands in for its transition state, so its rate is rough.", "On its path the molecule comes near its periodic image, so the values include that contact."]}}, "log10_rate_of_the_fastest_reaction_per_site_per_second": {"r²SCAN+rVV10": [4.2, 4.2, 4.1], "rev-vdW-DF2": [4.2, 4.2, 4.1], "optB88-vdW": [4.2, 4.2, 4.1], "spread": [0.0, 0.0, 0.0]}, "notes_on_the_results": {"doubts": ["The bound molecule comes within 2.0 Å of its periodic image, so its energy includes that contact.", "The bound molecule has a bond far longer than in the gas (Mo–C, by 128%), so it's only loosely called whole. Its binding, and the barriers that count from it, are those of a molecule that has already opened or partly come apart."]}}, "Si₃N₄": {"cell": "1.16 nm², 105 atoms before the gas, 1×1 k-points and 510 eV", "whole_molecule": {"held_by": "no bond or hydrogen bond, going by distances", "shortest_distances_Å": {"its Mo to the face's H": 2.92}, "bader_charge_of_the_bound_molecule_e": 0.01, "binding_energy_eV": {"r²SCAN+rVV10": -0.83, "rev-vdW-DF2": -0.71, "optB88-vdW": -0.92, "HSE06-D3(BJ)": -0.93, "ωB97M-V": -0.94, "spread": "0.23 eV (28%)"}, "vibrations": "calculated", "desorption": {"log10_prefactor_per_second_at_250_C": 16.7, "log10_rate_constant_per_second": {"r²SCAN+rVV10": [8.2, 9.9, 10.9], "rev-vdW-DF2": [9.6, 11.0, 11.9], "optB88-vdW": [7.1, 8.9, 10.2], "HSE06-D3(BJ)": [7.0, 8.8, 10.1], "ωB97M-V": [6.9, 8.8, 10.1], "spread": [2.7, 2.2, 1.8]}}}, "fastest_reaction_by_r²SCAN+rVV10_at_250_C": {"equation": "Mo(C₆H₆)₂ → Mo(C₆H₆)* + C₆H₆", "doubts": ["Some of these results are doubtful; see the notes after them."], "sort": "loss of its C₆H₆ to the gas", "lengths_at_its_top_Å": {"Mo–C, parting": 4.66, "Mo–N, forming": 2.37}, "reaction_energy_with_the_by_product_in_the_gas_eV": {"r²SCAN+rVV10": 0.9, "rev-vdW-DF2": 0.91, "optB88-vdW": 0.74, "HSE06-D3(BJ)": 0.77, "spread": "0.17 eV (19%)"}, "desorption_barrier_of_the_by_product_eV": {"r²SCAN+rVV10": 0.53, "rev-vdW-DF2": 0.45, "optB88-vdW": 0.62, "HSE06-D3(BJ)": 0.59, "spread": "0.17 eV (32%)"}, "vibrations": "calculated", "log10_prefactor_per_second_at_250_C": 12.5, "notes_on_the_results": {"doubts": ["Its saddle is very loose, or another motion's."]}}, "log10_rate_of_the_fastest_reaction_per_site_per_second": {"r²SCAN+rVV10": [-16.2, -13.2, -11.1], "rev-vdW-DF2": [-17.4, -14.1, -11.9], "optB88-vdW": [-13.3, -10.9, -9.1], "HSE06-D3(BJ)": [-14.0, -11.4, -9.6], "spread": [4.1, 3.2, 2.8]}, "other_reactions": [{"equation": "N–H* + Mo(C₆H₆)₂ → N–Mo(C₆H₆)(C₆H₆·H)*", "doubts": ["Its top is the highest structure on the lowest way through all that DFT's search calculated, and may be no true saddle."], "r²SCAN+rVV10": {"reaction_energy_eV": 0.22}, "notes_on_the_results": {"doubts": ["At 250 °C its product mostly falls back."]}}]}}, "co_reactant_on_the_clean_surface": {"Mo(110)": {"cell": "1.12 nm², 64 atoms before the gas, 3×3 k-points and 510 eV", "whole_molecule": {"held_by": "2 bonds between its H and the face's Mo", "shortest_distances_Å": {"its H to the face's Mo": 1.88}, "its_most_stretched_bond": "H–H, by 17%", "bader_charge_of_the_bound_molecule_e": -0.17, "binding_energy_eV": {"r²SCAN+rVV10": -0.5, "rev-vdW-DF2": -0.4, "optB88-vdW": -0.35, "spread": "0.15 eV (30%)"}, "vibrations": "calculated", "desorption": {"log10_prefactor_per_second_at_250_C": 14.5, "log10_rate_constant_per_second": {"r²SCAN+rVV10": [9.2, 10.2, 10.9], "rev-vdW-DF2": [10.3, 11.1, 11.7], "optB88-vdW": [10.9, 11.6, 12.1], "spread": [1.7, 1.4, 1.2]}}}, "fastest_reaction_by_r²SCAN+rVV10_at_250_C": {"equation": "H₂ → H* + H*", "sort": "scission of its H–H bond", "lengths_at_its_top_Å": {"H–H, parting": 1.06}, "bader_charge_of_the_gas's_atoms_at_its_end_e": -0.98, "barrier_eV": {"r²SCAN+rVV10": 0.05, "rev-vdW-DF2": 0.07, "optB88-vdW": 0.08, "spread": "0.03 eV"}, "top_eV": {"r²SCAN+rVV10": -0.45, "rev-vdW-DF2": -0.34, "optB88-vdW": -0.27, "spread": "0.18 eV (40%)"}, "reaction_energy_eV": {"r²SCAN+rVV10": -1.62, "rev-vdW-DF2": -1.41, "optB88-vdW": -1.33, "spread": "0.29 eV (18%)"}, "vibrations": "calculated"}, "log10_rate_of_the_fastest_reaction_per_site_per_second": {"r²SCAN+rVV10": [6.3, 6.2, 6.2], "rev-vdW-DF2": [6.3, 6.2, 6.1], "optB88-vdW": [6.2, 6.2, 6.1], "spread": [0.1, 0.0, 0.1]}}}, "comparison": {"about": "These are calculated steps on ideal slabs, and no forecast of whether or where a film grows, even where the methods agree. A rule that we built on such steps called 22 of 50 published cases of selective deposition rightly (44%), where always saying “no selectivity” gets 25. What follows comes from the same states as the rates above. The precursor's uptake is how often an empty site gains it for at least a second. Where the bound molecule stays that long, every collision is assumed to count, less any that a calculated saddle before that state turns back. Otherwise it's the collisions times the chance of its likeliest reaction that leaves its central atom there. It has a range where a product can fall back or carry that atom off, or where the whole molecule, if it ignored its neighbours, would fill most sites but leaves within a second, as the further step that uses that state up takes a second or no time. Where r²SCAN+rVV10 has a by-product leave within that second, its calculated exit is the further step, and gives no range.", "log10_of_the_precursor's_uptake_on_Mo(110)_over_that_on_Si₃N₄": {"r²SCAN+rVV10": ["16.8 to 20.4", "14.5 to 17.4", "13.0 to 15.2"], "rev-vdW-DF2": ["18.0 to 21.6", "15.6 to 18.3", "13.9 to 16.0"], "optB88-vdW": ["15.0 to 17.5", "13.1 to 15.0", "11.8 to 13.3"], "spread": [4.1, 3.3, 2.7]}, "at_250_C": "By r²SCAN+rVV10, on Mo(110) the precursor binds by 4.5 eV and stays, and is assumed to be taken up at every collision, which is an upper limit, as any barrier on its way in is left out. On Mo(110) its bound state already has a bond far longer than in the gas, and so is partly reacted. On Si₃N₄ the precursor is taken up by reacting (Mo(C₆H₆)₂ → Mo(C₆H₆)* + C₆H₆), at under 10^-10 s⁻¹. On Si₃N₄ that reaction may have an easier way than the one that is given, so the rate may be too low. Its calculated uptake is at least tenfold faster on Mo(110) by all 3 methods."}, "run_times": {"about": "Measured hours of all the calculations that this pair draws on, most of which other records share. A card is a GPU.", "programs": ["dft", "dft", "PET-MAD-S 1.6.0", "simple-dftd3 1.7"], "r²SCAN+rVV10": {"core_hours": 1130.97, "card_hours": 0.58}, "rev-vdW-DF2": {"core_hours": 39.08}, "optB88-vdW": {"core_hours": 41.96}, "HSE06-D3(BJ)": {"core_hours": 67.92, "card_hours": 0.07}, "ωB97M-V": {"core_hours": 39.66, "card_hours": 0.11}, "searches, and other runs": {"core_hours": 280.15, "card_hours": 0.3}}}